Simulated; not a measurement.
{"formula": "Y3TaO7", "space_group": "Cmcm", "property": "band gap", "method": {"name": "HSE06, without phonons or spin–orbit coupling, but for the values that name the coupling", "program": "dft", "known_error": "In our tests on 35 oxides of early transition metals to which it gave over 4 eV, HSE06's gap was always wider than the measured one, mostly an edge of absorption, by 1.0 eV on average."}, "notes": ["The change that spin–orbit coupling makes to the gap is from HSE06 made self-consistent with it.", "Coordinates of k are in the reciprocal axes of the conventional cell."], "structure": {"cell": {"a": 7.405, "b": 10.488, "c": 7.466}, "sites": [["Y", "4a", 0, 0, 0], ["Y", "8g", 0.2329, 0.267, 0.25], ["Ta", "4b", 0, 0.5, 0], ["O", "4c", 0, 0.1379, 0.25], ["O", "4c", 0, 0.4342, 0.25], ["O", "4c", 0, 0.8709, 0.25], ["O", "16h", 0.1968, 0.3754, 0.532]], "relaxed_in": "r²SCAN", "starting_structure": "a calculated one from the Materials Project"}, "values": {"band_gap_eV": 5.16, "gap_type": "indirect", "valence_top_at": "zone-boundary point k = (0, 1, 0)", "conduction_bottom_at": "Γ", "least_direct_gap_eV": 5.27, "least_direct_gap_at": "zone-boundary point k = (0, 1, 0)", "band_gap_with_spin_orbit_eV": 5.07, "least_direct_gap_with_spin_orbit_eV": 5.2}, "ground_state": {"method": "r²SCAN", "program": "dft", "energy_above_hull_meV_per_atom": 0, "band_gap_eV": 4.06, "band_gap_with_spin_orbit_eV": 3.95, "magnetic_order": "none"}, "run_times": {"this_property": ["HSE06 single point with band energies, 2 runs (22 atoms, 3×3×3 k-mesh): 45 s (bands at 1 k-point) and 71 s (bands at 3 k-points) on 16 vCPUs (AMD EPYC).", "HSE06+SOC single point with band energies (22 atoms, 3×3×3 k-mesh, bands at 1 k-point): 4.8 min on 32 vCPUs (AMD EPYC).", "Together these used 3.1 vCPU-hours."]}}